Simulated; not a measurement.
{"formula": "Hf2ON2", "space_group": "P1", "property": "point defect", "of": {"defect": "Nb on Hf's site", "site": ["Hf", "1a", 0.5101, 0.001, 0.4894]}, "method": {"name": "HSE06 supercell at one k-point, with the atoms held where r²SCAN left them after a search in PBEsol, and corrected for its size", "program": "VASP 6.6.1, with our DFT code for the band gap and the permittivities, and pydefect 0.10.1 for the correction"}, "notes": ["Charges from +1 to −1 were calculated, in a supercell of 80 atoms whose images lie 10.0 Å apart. There, at one mean-value k-point, away from Γ, VASP relaxed 14 defect structures with PBEsol, and then, with r²SCAN, the best at each charge that the defect held. A relaxation stops, often at its first step in the second functional, once it is predicted to gain under 4 meV more in the first or 8 meV in the second, and that gain is counted. One that runs out of steps may have up to 50 meV left. The size correction (after Kumagai and Oba) uses a static permittivity of 24 to 26 by axis. Of three sites it is on the one that is lowest at a charge of +1, by 0.21 and 0.66 eV in PBEsol. Its other charges were started only there, and on another site its levels may differ. Of the 16 sites that Hf has, only three were calculated.", "Where Nb has a partly filled d or f shell, its levels are less sure, since its structures and spins come from semilocal functionals, and a hybrid too can misplace such a shell.", "Each charge's spin was chosen at a k-point that splits degenerate levels, and in PBEsol unless another came close there, so a higher one may be the true one. Only the nearest neighbours are listed, so longer bonds may be left out.", "The remaining notes are on the crystal's structure and ground state.", "The gap in r²SCAN is typically 20 to 30% too narrow, by our tests."], "caution": "Some of these results are doubtful; see the notes after them.", "structure": {"cell": {"a": 8.684, "b": 8.703, "c": 8.708, "alpha": 109.33, "beta": 109.51, "gamma": 109.39}, "sites": [["Hf", "1a", 0, 0, 0], ["Hf", "1a", 0.0101, 0.5, 0.5016], ["Hf", "1a", 0.036, 0.2511, 0.7815], ["Hf", "1a", 0.2265, 0.4716, 0.2614], ["Hf", "1a", 0.2621, 0.2144, 0.4668], ["Hf", "1a", 0.2725, 0.7152, 0.9689], ["Hf", "1a", 0.3003, 0.0375, 0.7523], ["Hf", "1a", 0.4831, 0.7432, 0.7117], ["Hf", "1a", 0.5101, 0.001, 0.4894], ["Hf", "1a", 0.5303, 0.5073, 0.0077], ["Hf", "1a", 0.5488, 0.2533, 0.2856], ["Hf", "1a", 0.7275, 0.9585, 0.2493], ["Hf", "1a", 0.7551, 0.7825, 0.5299], ["Hf", "1a", 0.7696, 0.2968, 0.0369], ["Hf", "1a", 0.7929, 0.5306, 0.7409], ["Hf", "1a", 0.9803, 0.7546, 0.2206], ["O", "1a", 0.0552, 0.9895, 0.766], ["O", "1a", 0.0639, 0.7807, 0.0134], ["O", "1a", 0.2375, 0.7772, 0.7392], ["O", "1a", 0.2675, 0.2704, 0.7287], ["O", "1a", 0.2849, 0.238, 0.2262], ["O", "1a", 0.2885, 0.5127, 0.0482], ["O", "1a", 0.5558, 0.0291, 0.7769], ["O", "1a", 0.7884, 0.2304, 0.2672], ["N", "1a", 0.0089, 0.4627, 0.7349], ["N", "1a", 0.024, 0.5448, 0.2754], ["N", "1a", 0.2409, 0.9575, 0.475], ["N", "1a", 0.2532, 0.4657, 0.5156], ["N", "1a", 0.4645, 0.9669, 0.2257], ["N", "1a", 0.4765, 0.727, 0.45], ["N", "1a", 0.5003, 0.2602, 0.0321], ["N", "1a", 0.5177, 0.7343, 0.9622], ["N", "1a", 0.5436, 0.2743, 0.5446], ["N", "1a", 0.7433, 0.4907, 0.9544], ["N", "1a", 0.7447, 0.7663, 0.7746], ["N", "1a", 0.7518, 0.7271, 0.2706], ["N", "1a", 0.7752, 0.5336, 0.4843], ["N", "1a", 0.7886, 0.047, 0.5361], ["N", "1a", 0.9653, 0.2254, 0.984], ["N", "1a", 0.9786, 0.0157, 0.2351]], "relaxed_in": "r²SCAN", "starting_structure": "a calculated one from the Materials Project"}, "values": {"host_band_gap_eV": 3.16, "stable_charges": [1, 0, -1], "transition_levels": [{"charges": "+1/0", "above_valence_band_eV": 2.52, "below_conduction_band_eV": 0.63}, {"charges": "0/-1", "above_valence_band_eV": 2.89, "below_conduction_band_eV": 0.27}]}, "ground_state": {"method": "r²SCAN", "program": "our DFT code", "energy_above_hull_meV_per_atom": 6, "magnetic_order": "none"}, "notes_on_the_results": {"notes": ["VASP then ran HSE06 on four of the defect's structures and on the perfect cell, with the atoms held. Those are the states that were stable in r²SCAN or might become so, with any other spin that lay lowest in PBEsol but that neither of the two could hold, and the hybrid hasn't tested any other charge. The valence-band top is the perfect cell's highest level, moved by r²SCAN's step from its k-point to the true top, and the gap of 3.2 eV is HSE06's by our DFT code. These values leave out spin–orbit coupling, which hardly changes the ground state's gap.", "As the Fermi level rises through the gap, the defect's charge goes from +1 to 0, then −1. (+1/0) lies 2.52 eV above the valence-band top and 0.63 eV below the conduction-band bottom. (0/−1) lies 2.89 eV above the valence-band top and 0.27 eV below the conduction-band bottom.", "Counting from the valence-band top, the study from r²SCAN's energies, in the same gap, has (+1/0) at 2.50 eV; (0/−1) unsettled at 2.83 eV. That study's energy at a charge of 0 isn't plain r²SCAN's, whose self-interaction tends to spread a carrier. The trapped electron's energy is taken from its orbital, as calculated in the same structure without that carrier.", "At a charge of +1, it has 5 N at 1.94 to 2.18 Å and 1 O at 2.49 Å, where Hf had 5 N at 2.09 to 2.20 Å and 1 O at 2.31 Å. At a charge of 0, with one unpaired electron and 82% of the atoms' spin on one Nb, it has 5 N at 2.00 to 2.22 Å and 1 O at 2.49 Å, where Hf had 5 N at 2.09 to 2.20 Å and 1 O at 2.31 Å. At a charge of −1, it has 5 N at 1.99 to 2.33 Å, where Hf had 5 N at 2.09 to 2.20 Å and 1 O at 2.31 Å (of which 1 O is now 2.60 Å away), and lies 0.4 Å off the site.", "With self-interaction taken out, the study in r²SCAN traps an electron 0.66 eV from the conduction-band bottom, at a charge of 0. Methods can differ by half an eV or more on such a carrier, even on one structure.", "HSE06 often makes so wide a gap too narrow, by a few tenths of an eV or, in the widest, by over 2 eV, so levels may lie further from one edge or both than is given, and one just inside the true gap may be missed.", "The remaining notes are on the crystal's structure and ground state.", "The crystal lies 6 meV per atom above another structure of this formula, one from the Materials Project in space group P1 too but with its atoms arranged differently."], "on_the_method": {"known_error": "Twenty donors' levels were 0.13 eV from measured ones on average, but the eight deeper than 0.1 eV were 0.3 off and the worst 1.2."}}, "run_times": {"this_property": ["Our DFT code, r²SCAN single point (40 atoms, 3×3×3 k-mesh): 17 s on 16 vCPUs (AMD EPYC).", "Our DFT code, HSE06 single point with band energies (40 atoms, 3×3×3 k-mesh, bands at 3 k-points): 11 min on 32 vCPUs (Intel Xeon).", "Our DFT code, r²SCAN single point with band energies (40 atoms, 48 k-points, bands at 4 k-points): 1.7 min on 16 vCPUs (Intel Xeon).", "Our DFT code, r²SCAN DFPT Γ-point phonons, permittivity and Born charges with their ground state (40 atoms, 3×3×3 k-mesh, further k-points of its own for the field's response): 9.5 min on 16 vCPUs (AMD EPYC).", "pydefect, finite-size charge corrections, 21 runs: 1 to 3 s each on 4 vCPUs, summing to 50 s.", "Its runs, timed or not, include those on the perfect crystal, and the semilocal search for the defect's structures."]}}